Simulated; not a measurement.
{"subject": "Diffusion of one Ag adatom on W(110) under 3% of biaxial tension", "series": ["Adatoms on W(110) under 3% of biaxial tension, in which the adatom changes", "Ag adatoms on W(110), under strain, in which the biaxial strain changes"], "substrate": "The cell has W₆₄ and one adatom, in 11.28 × 11.28 Å at 109°, and is 22.2 Å high. It was cut from the bcc crystal (a = 3.162 Å in r²SCAN+rVV10), with close-packed rows along x, and its lowest 32 atoms are held. The clean slab was relaxed in each semilocal method, also from one random shake, which found nothing lower by over 0.02 eV. No other reconstruction was tried, whatever the real face does.", "method": {"r²SCAN+rVV10": "Plane-wave PAW in the DFT code, with a cutoff of 450 eV (the middle of a smooth one), 3 × 3 k-points centred on Γ, Gaussian smearing of 0.15 eV extrapolated to zero, and a dipole correction. Sites and saddles were run without spin, unless a test of each found a lower magnetic state. Each site and saddle is converged to 0.03 eV/Å on DFT's own forces, and each saddle's DFT curvature along its path is negative or nearly zero, unless a doubt says otherwise. Forces had an SCF tolerance of 1e-6 eV an atom, which is looser than the default. Each energy had the default, and the program's search for lower electronic states.", "PBEsol": "Converged in the same way at its own lattice constant (-0.2%), with a cutoff of 420 eV. Its points began at r²SCAN+rVV10's, and it had no search of its own for other sites or paths.", "RPBE": "Converged in the same way at its own lattice constant (+1.1%), with a cutoff of 420 eV. Its points began at r²SCAN+rVV10's, and it had no search of its own for other sites or paths.", "search": "The learned potential PET-MAD-S v1.6.0 and then PET-OMat-S v1.0.0, corrected to this case's 10 r²SCAN+rVV10 points, proposed the structures. From 6 unlike places it found 1 site and traced 2 paths between sites, and 6 exchanges with one surface atom, of which DFT followed the lowest if it came within about 0.6 eV of the hops. Every energy here is DFT's, but which sites a saddle joins, and the stability of each point in other directions, rest on that corrected potential. An exchange that DFT didn't follow can still end far below the adatom's lowest site.", "left_out": "The energies have no zero-point or thermal part, and no spin–orbit coupling. The cell is neutral, and the surface has no defects but those named."}, "known_errors": ["No measurement on a strained, capped, alloyed or partly covered metal was compared. Against 87 measured barriers on flat faces, mostly of metals, r²SCAN+rVV10's median error is 26% (0.08 eV), more often too high than too low, which misses our mark of 20%. Between cases that share an adatom or a substrate and differ by over 0.1 eV, it has the right order in 169 of 186 pairs, with a mean error of 47% of the mean difference. The measurements have errors too, and those of different laboratories sometimes differ severalfold. On the 67 that all three have, the median errors are 25% in r²SCAN+rVV10, 26% in PBEsol and 19% in RPBE.", "Against 26 measured adsorption energies of metal atoms, nearly all on metals, r²SCAN+rVV10's median error is 26% (0.53 eV; always guessing the measured median gives 15%), and it binds too strongly in 21. That misses our mark of 10%.", "A harder search from other starts, begun on another potential, was made for 24 random cases of this sort. It changed none of 31 barriers by over 0.03 eV, and 2 more had a value in only one of the searches. Rearranged structures are only met by chance, and it met one over 0.1 eV below the usual search's lowest in 1 of those cases. In one its lowest site was 1.6 eV (20%) higher.", "In 15 random cases on flat metals, two more layers with a finer k-mesh and more vacuum changed barriers by a mean of 0.01 eV (2% of their mean size) and at most 0.03 eV, and adsorption energies by a mean of 0.04 eV (1% or less of their mean size) and at most 0.14 eV. In 1 case the larger cell gave no barrier. In one more the two cells' lowest sites were unlike structures, 2.8 eV apart.", "In 11 random cases on flat metals, a wider cell changed barriers by a mean of 0.01 eV (3% of their mean size) and at most 0.07 eV, and adsorption energies by a mean of 0.04 eV (1% of their mean size) and at most 0.11 eV. In one more the two cells' lowest sites were unlike structures, 1.1 eV apart."], "meanings": "An adsorption energy is from the clean slab and the free atom, and is negative where the atom binds. A barrier for hopping is the highest saddle on the lowest route that was found from the adatom's lowest site to a copy of it, less that site's energy. A structure counts as rearranged, and not as a site, if an atom of the slab has left its place, or if the adatom lies over 2 Å below where it would touch the slab from above (by covalent radii).", "energies_eV": {"barrier for hopping, in the easiest direction": {"r²SCAN+rVV10": 0.226, "PBEsol": 0.233, "RPBE": 0.166}, "adsorption energy": {"r²SCAN+rVV10": -3.21, "PBEsol": -3.163, "RPBE": -2.35}}, "agreement_between_methods": ["The barrier for hopping spans 0.067 eV among these 3 methods, or 32% of their mean size.", "The adsorption energy spans 0.860 eV among these 3 methods, or 30% of their mean size.", "They agree on the sign of each energy that more than one of them gives."], "rates_per_second": {"about": "At 25, 100, 250 and 400 °C, for crossing one copy of that saddle from the site that its barrier counts from, by transition-state theory with no tunnelling or recrossing. Every method takes r²SCAN+rVV10's prefactors, which treat the adatom alone, on a held slab, as a quantum harmonic oscillator. The prefactors haven't been checked against measurements, and an error of 0.1 eV in a barrier changes a rate 49-fold at 25 °C and 5.6-fold at 400 °C.", "hopping, in the easiest direction": {"prefactor": "5.2e11, 5.2e11, 5.2e11, 5.2e11 (from vibrations of 0.5, 2.4 and 3.9 THz at the site, and 2.2 and 4.1 THz across the saddle)", "note": "The barrier is under 3 kT from 400 °C in RPBE. The motion is then no longer by separate hops, and the rate is only a scale.", "r²SCAN+rVV10": "7.9e7, 4.6e8, 3.5e9, 1.1e10", "PBEsol": "6.0e7, 3.7e8, 3.0e9, 9.4e9", "RPBE": "8.2e8, 3.0e9, 1.3e10, 3.0e10", "fastest_over_slowest": "14, 8, 4.4, 3.2"}}, "routes_in_r²SCAN+rVV10": {"barrier for hopping, in the easiest direction": "Routes of this height span the whole plane. On the corrected potential one of them has 1 move, of 2.8 Å, and advances by (-0.9, 2.7) Å."}, "sites_and_saddles_in_r²SCAN+rVV10": {"lowest site": {"place": "a long bridge (the lattice's own site)", "nearest_neighbours_A": "2 W at 2.72, 1 W at 3.03, 1 W at 3.20", "height_over_the_clean_slab's_outermost_atom_A": 2.12, "most_displaced_atom_of_the_slab": "W, by 0.06 Å", "adatom's_Bader_charge_e": -0.23, "adatom's_Hirshfeld_moment_muB": 0.0, "change_in_the_work_function_eV": -0.28, "atoms_around_the_adatom_A": "Ag 0.00 0.00 0.00; W 0.87 1.45 -2.13; W -1.08 -1.31 -2.13; W 1.79 -1.27 -2.09; W -1.98 1.40 -2.09; W -0.10 0.07 -4.20"}, "saddle of the hop": {"energy_over_the_lowest_site_eV": 0.226, "place": "a short bridge", "nearest_neighbours_A": "2 W at 2.69", "height_over_the_clean_slab's_outermost_atom_A": 2.25, "most_displaced_atom_of_the_slab": "W, by 0.06 Å", "adatom's_Bader_charge_e": -0.19, "adatom's_Hirshfeld_moment_muB": 0.0, "change_in_the_work_function_eV": -0.33, "adatom's_rough_share_of_the_motion_along_the_path": 0.99, "atoms_around_the_adatom_A": "Ag 0.00 0.00 0.00; W 0.50 -1.38 -2.26; W -0.50 1.38 -2.26; W -2.35 -1.32 -2.24; W 2.35 1.32 -2.24; W 3.29 -1.33 -2.24; W -3.29 1.34 -2.24"}}, "clean_surface": {"work_function_eV": {"r²SCAN+rVV10": 4.85, "PBEsol": 4.8, "RPBE": 4.55}, "top_layer's_d_band_centre_from_the_Fermi_level_eV": {"r²SCAN+rVV10": {"W": 0.07}}}, "free_atom": {"moment_muB": {"r²SCAN+rVV10": 1.0, "PBEsol": 1.0, "RPBE": 1.0}}, "run_times": ["r²SCAN+rVV10 relaxation of a bulk metal in the DFT code (1 atoms): 9 s on 8 vCPUs (AMD EPYC).", "r²SCAN+rVV10 relaxation of a clean slab (64 atoms): 387 s on 16 vCPUs (AMD EPYC).", "search for sites and paths on the learned potential PET-MAD-S v1.6.0 (65 atoms): 131 s on 8 vCPUs (Intel Xeon).", "r²SCAN+rVV10 single points that steer the search in the DFT code, 2 runs (65 atoms): 17 to 18 s each on one H100.", "search for sites and paths on the learned potential PET-OMat-S v1.0.0, corrected to the DFT points so far, 2 runs (65 atoms): 92 to 194 s each on 8 vCPUs (AMD EPYC, Intel Xeon).", "r²SCAN+rVV10 points that settle a minimum, and its search for lower states, in the DFT code (65 atoms): 40 s on one H100.", "r²SCAN+rVV10 points that settle a saddle, and its search for lower states, in the DFT code (65 atoms): 44 s on one H100.", "r²SCAN+rVV10 single point of a clean slab, with the search for lower states, in the DFT code (64 atoms): 811 s on 16 vCPUs (Intel Xeon).", "r²SCAN+rVV10 states of a free atom in the DFT code (1 atoms): 28 s on 8 vCPUs (AMD EPYC).", "r²SCAN+rVV10 single points for the adatom's vibrations in the DFT code, 2 runs (65 atoms): 19 to 27 s each on one H100.", "PBEsol relaxation of a bulk metal in the DFT code (1 atoms): 8 s on 8 vCPUs (AMD EPYC).", "PBEsol relaxation of a clean slab, 2 runs (64 atoms): 20 to 214 s each on 16 vCPUs (AMD EPYC).", "PBEsol single point of a clean slab, with the search for lower states, in the DFT code (64 atoms): 203 s on 16 vCPUs (AMD EPYC).", "PBEsol states of a free atom in the DFT code (1 atoms): 9 s on 8 vCPUs (AMD EPYC).", "PBEsol points that settle a minimum, and its search for lower states, in the DFT code (65 atoms): 35 s on one H100.", "PBEsol points that settle a saddle, and its search for lower states, in the DFT code (65 atoms): 30 s on one H100.", "RPBE relaxation of a bulk metal in the DFT code (1 atoms): 7 s on 8 vCPUs (AMD EPYC).", "RPBE relaxation of a clean slab, 2 runs (64 atoms): 21 to 214 s each on 16 vCPUs (AMD EPYC).", "RPBE single point of a clean slab, with the search for lower states, in the DFT code (64 atoms): 213 s on 16 vCPUs (AMD EPYC).", "RPBE states of a free atom in the DFT code (1 atoms): 10 s on 8 vCPUs (AMD EPYC).", "RPBE points that settle a minimum, and its search for lower states, in the DFT code (65 atoms): 26 s on one H100.", "RPBE points that settle a saddle, and its search for lower states, in the DFT code (65 atoms): 47 s on one H100."]}